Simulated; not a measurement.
{"series": "Selective deposition: Ru(EtCp)₂ [bis(ethylcyclopentadienyl)ruthenium], after each inhibitor, on two surfaces. The first is TiN(111), with a full layer of O in the places of the next N, and H on one O in three, and the second is methylated amorphous SiO₂ (a model of SiOCH), with 2.8 Si–CH₃ and 1.4 OH per nm²", "what_changes": "the inhibitor", "about": "These values are gathered from the members' own records, and the series may have further members that aren't given here. A pair of members is compared in the methods that have both. The methods disagree on it if two put it in opposite orders, each by more than any stated margin, and it's otherwise too close to tell if one is within that margin. Signs are counted likewise. A percentage is null where the mean size is within the margin. Agreement between methods doesn't show that they're right.", "quantities": [{"quantity": "the inhibitor's binding energy on the first clean surface less that on the second, in eV, which is negative where the first binds it more strongly", "methods_and_checks": ["Plane-wave PAW DFT, on periodic slabs. Learned potentials quenched any glass and proposed the poses and paths, and r²SCAN+rVV10 refined the lowest, so it gives the structures, bond lengths and charges. The other functionals' energies are single points on those structures, with hybrids only where the slab has a gap. A lower pose or path may exist, and only a few sorts of first reaction were searched. This method's transition states missed our check against measurements: r²SCAN+rVV10 put 18 of 19, mostly of small molecules on silicon and metals, lower against the gas than experiments do, and was off by 0.38 eV on average (76% of their mean size, or 3.7 decades in a rate at 250 °C), and rev-vdW-DF2 by 0.30 eV (59%). A second check judged r²SCAN+rVV10's mean errors by pass marks that we fixed beforehand. Its measurements are mostly of small molecules, and its desorptions mostly of weakly bound ones, near 200 K. The 55 free-energy barriers to desorption from metals were 22% off, mostly too high, which passes, but is no better than guessing one value for all (rev-vdW-DF2 was 30% off, mostly too low, and misses). Without Au and Ag r²SCAN+rVV10's error is 32%, which would miss. The 31 on bare oxides and graphite were 18% off, which passes (rev-vdW-DF2 was 29% off, and misses). The 20 prefactors of desorption were 1.5 decades off, mostly too high, which only just passes, but is no better than guessing one value for all. The 16 free-energy barriers to a first reaction on metals were 26% off, mostly too low, which misses (rev-vdW-DF2 was 26% off, mostly too low, and misses). The 14 free-energy barriers to a layer's decomposition on metals were 51% off, mostly too high, which misses, and is no better than guessing one value for all (rev-vdW-DF2 was 50% off, and misses). The worst was four times too high, in a perfect layer that left its fragments no free site, and 3 more layers gave no value. The 10 chances that a precursor reacts at a collision were 4.2 decades off, too high in 8, which misses, and is no better than guessing one value for all (rev-vdW-DF2 was 4.0 decades off, too high in 8, and misses). About half of those references are our estimates from the dose that saturates a face, whereas the calculation is for its best site. The 12 chances that H₂ or CH₄ reacts at a collision with a metal were 1.6 decades off, too high in 12, which passes (rev-vdW-DF2 was 1.0 decades off, too high in 10, and passes). The 43 full layers' densities were 27% off, which misses. On metals the outcome was right for 42 of 43 molecules that react on heating, and 18 of 27 that leave whole, which misses. Another 5 of its slowest cases hadn't ended. No rate was checked for a precursor of Mo, Ru or Hf, on a native oxide, or for any precursor on a layer. These are calculated steps on ideal slabs, and no forecast of whether or where a film grows, even where the methods agree. A rule that we built on such steps called 22 of 50 published cases of selective deposition rightly (44%), where always saying “no selectivity” gets 25. Our oxidised TiN ends in a closed, ordered layer, in which each O is bonded to three Ti, with no terminal OH or open Ti. In r²SCAN+rVV10 at 250 °C, eight inhibitors reacted 3 to 26 decades more slowly on it than on our amorphous TiO₂, so a real, disordered oxide on TiN may be far more reactive."], "members": [{"member": "AcOH [acetic acid]", "note": "Its binding on SiOCH has these doubts. The search for poses also met a reacted state (AcOH → C₂H₄O₂(CH₃)*, with what it took from the face in brackets) at about -1.0 eV in r²SCAN+rVV10, below the bound molecule and every product on the surface that is given. No path to it is given, so the molecule may be held more firmly than these values and rates suggest.", "r²SCAN+rVV10": -0.12, "rev-vdW-DF2": -0.09, "optB88-vdW": -0.02}, {"member": "BuPO₃H₂ [butylphosphonic acid]", "r²SCAN+rVV10": -0.33, "rev-vdW-DF2": -0.31, "optB88-vdW": -0.19}, {"member": "Si(nPr)(OMe)₃ [trimethoxy(propyl)silane]", "note": "Its binding on oxidised TiN has these doubts. One of the face's protons moved to, or well towards, another atom under the bound molecule. The binding includes that, and no barrier to it was searched for.", "r²SCAN+rVV10": -0.26, "rev-vdW-DF2": -0.24, "optB88-vdW": -0.18}, {"member": "SiMe₂(NMe₂)₂ [bis(dimethylamino)dimethylsilane]", "r²SCAN+rVV10": -0.28, "rev-vdW-DF2": -0.22, "optB88-vdW": -0.23}, {"member": "SiMe₃(NMe₂) [(dimethylamino)trimethylsilane]", "r²SCAN+rVV10": -0.37, "rev-vdW-DF2": -0.33, "optB88-vdW": -0.34}, {"member": "hexyne [3-hexyne]", "r²SCAN+rVV10": -0.11, "rev-vdW-DF2": -0.07, "optB88-vdW": -0.04}], "agreement": {"margin": 0.05, "all methods": {"on_each_member's_sign": {"agree": 4, "disagree": 0, "too_close_to_tell": 2}, "on_each_pair's_order": {"disagree": 0, "too_close_to_tell": 5}}, "rev-vdW-DF2 against r²SCAN+rVV10": {"on_each_member's_sign": {"agree": 6, "disagree": 0}, "on_each_pair's_order": {"agree": 11, "disagree": 0, "too_close_to_tell": 4}, "mean_difference": 0.035, "mean_absolute_difference_as_percent_of_the_mean_size": 14.3, "mean_absolute_difference_in_changes_between_members_as_percent_of_their_mean_size": 13.8}, "optB88-vdW against r²SCAN+rVV10": {"on_each_member's_sign": {"agree": 4, "disagree": 0, "too_close_to_tell": 2}, "on_each_pair's_order": {"disagree": 0, "too_close_to_tell": 5}, "mean_difference": 0.0783, "mean_absolute_difference_as_percent_of_the_mean_size": 32.0, "mean_absolute_difference_in_changes_between_members_as_percent_of_their_mean_size": 36.4}}}]}